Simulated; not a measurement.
{"formula": "ScHf2Al6", "space_group": "P6/mmm", "property": "relaxed structure and formation energy", "method": {"name": "r²SCAN", "program": "dft", "known_error": "On alloys and other crystals with few anions or none in our tests, it missed measured formation enthalpies by 0.05 eV per atom and volumes by 1.5% on average. Its competing phases and elements may have used any of our builds. Put on one zero, their energies agreed within 0.13 meV per atom in nine of ten, but about one magnetic run in fifty ended in another state."}, "notes": ["A learned potential took the relaxation's first steps, and DFT finished it. No distortion of lower symmetry was looked for, except any that an order of spins or orbitals brings, so the crystal may be unstable against one.", "The values with spin–orbit coupling rest on a further run, with no atom moved. All the others leave it out.", "The hull is built from a list of measured and predicted phases of these elements, in the same method. Most of those were relaxed by a learned potential and then loosely by DFT, which in a few left the potential's cell as it was.", "In our tests the cohesive energies of 22 transition metals missed by 0.4 eV per atom on average, and a compound carries its elements' errors in proportion.", "The states at the Fermi level are averaged over about 0.1 eV.", "The formation energy is relative to hcp Sc (ferromagnetic in r²SCAN, unlike the real metal; the moments lower that metal by about 40 meV per Sc atom), hcp Hf and fcc Al.", "Our list of phases has no other structure of this formula, so none was compared."], "values": {"formation_energy_eV_per_atom": -0.433, "energy_above_hull_meV_per_atom": 85, "cohesive_energy_eV_per_atom": 4.69, "band_gap_eV": 0.0, "states_at_fermi_level_per_eV_per_atom": 0.33, "unenhanced_sommerfeld_coefficient_mJ_per_K2_per_mol_of_atoms": 0.78, "density_g_per_cm3": 5.9, "volume_Å3_per_atom": 17.63, "magnetic_order": "none", "formation_energy_with_spin_orbit_eV_per_atom": -0.432, "band_gap_with_spin_orbit_eV": 0.0, "states_at_fermi_level_with_spin_orbit_per_eV_per_atom": 0.33, "dimensions_of_bonding": 3, "is_polar": false, "nearest_neighbours_Å": {"Al–Al": 2.55, "Hf–Al": 2.99, "Sc–Al": 2.99}, "neighbours": {"Sc": "12 Al at 2.99 Å and 2 Sc at 3.12 Å", "Hf": "12 Al at 2.99 Å and 2 Hf at 3.12 Å", "Al": "5 Al (1 at 2.55, 2 at 2.56 and 2 at 3.12 Å), 4 Hf at 2.99 Å and 2 Sc at 2.99 Å"}, "lowest_mixture_of_other_formulas": [{"formula": "HfAl2", "space_group": "P6_3/mmc", "share_of_atoms": 0.667, "formation_energy_eV_per_atom": -0.512, "structure_is_from": "the Materials Project"}, {"formula": "ScAl2", "space_group": "Fd-3m", "share_of_atoms": 0.333, "formation_energy_eV_per_atom": -0.53, "structure_is_from": "the Materials Project"}], "energy_above_that_mixture_meV_per_atom": 85}, "structure": {"cell": {"a": 7.659, "c": 3.124}, "sites": [["Sc", "1a", 0, 0, 0], ["Hf", "2c", "1/3", "2/3", 0], ["Al", "6k", 0.3336, 0, 0.5]], "relaxed_in": "r²SCAN", "before_relaxation": {"source": "a calculated one from the Alexandria database", "space_group": "P6/mmm", "cell": {"a": 7.733, "c": 3.108}, "sites": [["Sc", "1a", 0, 0, 0], ["Hf", "2c", "1/3", "2/3", 0], ["Al", "6k", 0.3335, 0, 0.5]]}}, "notes_on_the_results": {"notes": ["No lower state came from starting with parallel spins."]}, "run_times": {"relaxation_and_ground_state": ["The learned potential PET-MAD, first guess at the structure, which DFT may not use (9 atoms): 10 s on 4 vCPUs (AMD EPYC).", "r²SCAN single point, 5 runs (9 atoms): from 7 s (275 k-points, light settings) to 12 s (784 k-points) on 4 vCPUs (AMD EPYC), summing to 51 s.", "r²SCAN relaxation (9 atoms, 300 k-points, 6 steps): 19 s on 4 vCPUs (AMD EPYC).", "r²SCAN relaxation (9 atoms, 784 k-points, 4 steps): 9 s on 16 vCPUs (AMD EPYC).", "r²SCAN single point with band energies (9 atoms, 325 k-points, bands at 152 k-points): 6 s on 16 vCPUs (AMD EPYC).", "r²SCAN single point with density of states (9 atoms, 144 k-points, 1,152-point k-mesh for the density of states): 12 s on 4 vCPUs (AMD EPYC).", "r²SCAN+SOC single point with density of states (9 atoms, 144 k-points, 1,152-point k-mesh for the density of states): 13 s on 16 vCPUs (AMD EPYC).", "Together these used 14 vCPU-minutes."]}}